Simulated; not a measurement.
{"formula": "Lu2GeO5", "space_group": "C2/c", "property": "refractive index and optical absorption", "method": {"name": "r²SCAN by independent particles, moved to HSE06's gap, without excitons, local fields, phonons or spin–orbit coupling", "program": "dft", "known_error": "In our tests on 54 crystals with direct gaps over 1.2 eV, it missed the refractive index measured below the gap by 3% on average, while Abbe numbers were about a quarter too high, and absorption near the edge was often only half the measured."}, "notes": ["r²SCAN puts lutetium's filled 4f level too high, so it may form the valence top here or mix into it, where a real crystal's doesn't.", "The remaining notes are on the crystal's structure and ground state.", "The gap in r²SCAN is typically 20 to 30% too narrow, by our tests."], "caution": "The crystal's structure or ground state is in some doubt; see the notes after the results.", "structure": {"cell": {"a": 14.686, "b": 6.734, "c": 10.281, "beta": 121.82}, "sites": [["Lu", "8f", 0.0361, 0.2416, 0.4676], ["Lu", "8f", 0.137, 0.1271, 0.8389], ["Ge", "8f", 0.1857, 0.4035, 0.3081], ["O", "8f", 0.0166, 0.0987, 0.8973], ["O", "8f", 0.0834, 0.4889, 0.1299], ["O", "8f", 0.118, 0.2001, 0.3286], ["O", "8f", 0.1946, 0.1577, 0.6775], ["O", "8f", 0.2054, 0.4227, 0.9459]], "relaxed_in": "r²SCAN", "starting_structure": "a calculated one from the Materials Project"}, "values": {"refractive_index_at_long_wavelengths": 1.84, "electronic_permittivity": 3.39, "refractive_index_at_589_nm": 1.86, "refractive_index_at_589_nm_by_polarisation": {"along b": 1.85, "nearly perpendicular to the ab plane": 1.87, "at 6° from a": 1.88}, "birefringence_at_long_wavelengths": 0.027, "birefringence_at_589_nm": 0.028, "abbe_number": 53, "onset_of_direct_absorption_at_1_per_μm_eV": 5.82, "onset_above_band_gap_eV": 0.27, "onset_of_direct_absorption_at_10_per_μm_eV": 6.9, "direct_absorption_at_589_nm_per_μm": 0, "efficiency_of_an_ideal_solar_cell_0.5_μm_thick_by_direct_absorption_percent": 0.0}, "ground_state": {"method": "r²SCAN", "program": "dft", "energy_above_hull_meV_per_atom": 19, "magnetic_order": "none"}, "notes_on_the_results": {"notes": ["Every transition is moved up by 1.23 eV, which makes the least direct gap 5.55 eV, as in HSE06. That is also its band gap.", "The transition across r²SCAN's least direct gap, at Γ, is weak: its Kane energy 2|p|²/m is 0.81 eV, as a mean over polarisations. The first transition at that point whose mean Kane energy is 1 eV or more lies 0.29 eV higher.", "Some polarisation reaches 1 per μm at 5.59 eV, and at 5.85 eV all of them do, a spread of 0.26 eV. The first polarisation lies at 9° from c and the last at 13° from a, 80° apart.", "Up to 13 eV, the mean ε₂, smoothed, has a peak of 4.7 at 9.6 eV.", "The onsets share the error of HSE06's gap. In our tests on crystals other than halides to which it gave 4 to 6 eV, HSE06 missed 14 measured band gaps by 0.4 eV on average, nearly always too narrow, and 28 edges of absorption by as much, either way.", "The remaining notes are on the crystal's structure and ground state.", "Another structure of this formula, one from the Materials Project in space group P2_1/c, lies 6 meV per atom below the crystal."]}, "run_times": {"this_property": ["HSE06 single point with band energies (32 atoms, 16 k-points, bands at 3 k-points): 68 s on 16 vCPUs (AMD EPYC).", "r²SCAN single point with independent-particle optics, 2 runs (32 atoms, 45 k-points): 25 s (1 k-point for the optics, 95 empty bands) and 12 min (134 empty bands) on 16 vCPUs (AMD EPYC).", "Together these used 3.7 vCPU-hours."]}}